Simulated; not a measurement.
{"material": "an amorphous solid of 5.0% Ga, 25.0% Ge, 70.0% Se by atoms", "nominal_atomic_percent": {"Ga": 5.0, "Ge": 25.0, "Se": 70.0}, "how_its_cells_were_made": "A learned potential (a NEP) cooled 6 melts of about 100 atoms (starting temperature 1200 K) at 0.7 K/ps, under 0.3 GPa, and another, PET-MAD, annealed them. VASP, in r²SCAN+rVV10 without spin, then relaxed each glass's atoms and volume at 0 K. The melts were cooled under a load, which was chosen to bring six trial glasses near their measured densities. So fast a quench leaves more disorder than a real glass has, and the composition may really crystallise or unmix.", "cell": "Number 5 of 6. One cell's values scatter about the glass's.", "atoms_in_the_cell": {"Ga": 4, "Ge": 25, "Se": 69}, "structure": {"method": "A learned potential's quench, last relaxed in r²SCAN+rVV10 by our DFT code.", "cubic_cell_side_angstrom": 14.518, "positions_angstrom": {"Ga": [[13.26, 8.99, 1.06], [4.1, 4.66, 5.16], [0.58, 5.79, 0.79], [11.61, 0.37, 13.75]], "Ge": [[3.86, 13.25, 8.4], [10.69, 14.3, 6.46], [9.14, 13.35, 11.98], [8.18, 4.1, 0.03], [3.33, 9.76, 7.59], [1.03, 12.17, 9.13], [3.65, 11.4, 13.8], [5.35, 6.4, 0.24], [13.62, 2.18, 12.64], [11.21, 11.31, 14.12], [5.17, 1.84, 9.84], [2.73, 8.12, 0.52], [1.69, 4.13, 3.66], [10.24, 9.61, 2.73], [5.84, 7.24, 6.9], [6.11, 13.33, 11.94], [2.96, 13.25, 1.65], [4.57, 0.85, 4.1], [11.86, 5.96, 7.53], [10.61, 3.38, 6.52], [12.55, 12.32, 7.71], [6.9, 4.7, 11.3], [2.64, 12.18, 4.94], [8.39, 8.94, 5.17], [0.25, 3.79, 10.3]], "Se": [[7.63, 13.27, 10.14], [5.11, 6.26, 11.01], [8.86, 5.97, 11.54], [10.18, 3.37, 4.19], [12.45, 6.56, 9.78], [13.72, 10.9, 6.22], [1.6, 9.89, 9.2], [4.97, 11.25, 11.87], [3.93, 4.14, 2.85], [0.21, 6.11, 9.61], [4.64, 11.58, 1.45], [4.84, 13.05, 4.72], [13.83, 14.4, 12.92], [6.14, 4.98, 6.29], [13.36, 12.33, 9.93], [9.53, 7.52, 3.66], [9.17, 8.7, 7.43], [1.2, 12.54, 3.14], [12.1, 7.02, 0.36], [2.49, 13.59, 10.32], [13.46, 10.66, 13.88], [6.21, 3.63, 13.31], [2.21, 9.57, 13.28], [13.93, 8.79, 7.19], [10.2, 14.16, 4.16], [12.9, 3.88, 6.96], [13.05, 14.39, 6.64], [3.31, 2.0, 5.86], [10.16, 0.88, 11.89], [7.18, 0.97, 1.82], [9.99, 4.49, 13.02], [10.49, 11.41, 11.85], [1.99, 5.69, 5.43], [1.26, 2.02, 4.77], [6.04, 8.74, 5.1], [10.75, 13.3, 0.79], [1.57, 2.64, 8.66], [3.56, 0.99, 1.98], [12.29, 7.62, 5.88], [2.91, 5.88, 14.14], [3.7, 7.46, 7.89], [7.2, 3.05, 9.63], [6.8, 1.61, 4.14], [7.22, 8.1, 8.63], [9.57, 5.31, 7.38], [14.46, 3.98, 2.13], [1.2, 3.29, 12.44], [8.88, 11.01, 4.14], [1.84, 13.34, 6.99], [13.79, 6.29, 13.41], [4.8, 8.29, 1.63], [12.66, 2.81, 10.52], [2.62, 9.87, 5.32], [12.18, 2.64, 14.49], [7.22, 5.7, 1.54], [9.03, 2.17, 1.15], [3.63, 3.58, 9.25], [9.63, 9.71, 0.46], [12.5, 10.03, 3.09], [9.63, 1.53, 7.62], [5.48, 0.37, 7.97], [10.2, 12.33, 7.71], [11.55, 1.51, 3.74], [4.63, 0.74, 11.87], [0.87, 7.95, 2.02], [5.1, 11.25, 8.11], [2.25, 13.3, 13.93], [7.57, 13.3, 13.8], [5.81, 7.64, 12.75]]}}, "density": {"method": "The volume that VASP's r²SCAN+rVV10 gave after the learned potential's quench.", "known_error": "It was about 4% under the measured density in 32 chalcogenide glasses and films.", "g_per_cm3": 4.09}, "thermal_conductivity": {"method": "Calculated by the harmonic theory of Allen and Feldman, in r²SCAN+rVV10 without spin, by our plane-wave PAW DFT code. That relaxed the cell's atoms again at its volume, to 0.003 eV/Å, and found its force constants by perturbation theory, at 420 eV and Γ. They were interpolated to 4×4×4 wavevectors, with the long-ranged forces of the Born charges. A mode's diffusivity sums its couplings to the others by the heat flux, and we gave that sum's delta function a Gaussian's standard deviation of 0.41 meV, which is four spacings of the lower half of the modes. The modes have Bose–Einstein statistics, and the structure is frozen at every temperature. Anharmonicity, the long free paths of sound waves, any electrons' heat and a film's interfaces are left out.", "known_error": "It usually reads low, and it failed its check on changes. For about 35 chalcogenide glasses and films at room temperature, it gave a median of about 0.75 of the measured value, and 0.6 to 1.15 for eight in ten. Most bulk selenides read about 0.7, as did Ge₂Sb₂Te₅, the best-measured film, while one laboratory's films and two Te-rich glasses mostly read high. It followed the changes among bulk Ge–Ga–Se glasses, but among like tellurides it did worse than assuming none. Other temperatures are unchecked, and many such glasses soften or crystallise below 600 K.", "at_300_k_w_per_m_k": 0.139, "along_x_y_and_z_at_300_k_w_per_m_k": [0.145, 0.154, 0.118], "by_temperature_w_per_m_k": {"100 K": 0.122, "150 K": 0.131, "200 K": 0.135, "250 K": 0.138, "300 K": 0.139, "400 K": 0.14, "500 K": 0.141, "600 K": 0.141}}, "dielectric_response": {"method": "Perturbation theory in r²SCAN+rVV10 by our DFT code, on one shifted k-point, with the ions' part from the harmonic modes at Γ. One soft mode can dominate that part in a cell.", "known_error": "These weren't checked against measurements, and defect levels in a quenched cell's gap can inflate them. In 99 chalcogenide cells the electronic constant was a median 6% above that of a method in VASP, and the static one 9%.", "electronic_dielectric_constant": 5.94, "static_dielectric_constant": 8.58, "mean_born_charges_e": {"Ga": 2.16, "Ge": 2.31, "Se": -0.96}}, "run_times": ["r²SCAN+rVV10 relaxation, perturbation theory with a field and Allen–Feldman sums in our DFT code (98 atoms): 3,216 s on 16 vCPUs (AMD EPYC)."]}